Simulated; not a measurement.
{"fragment": "Al(Me-amd)I2", "formula": "AlC4H9N2I2", "abbreviations": {"Me-amd": "N,N'-dimethylacetamidinate, C4H9N2"}, "face": "NiAl(100)", "about": "Part of a network of reactions for the thermal atomic layer deposition of NiAl on itself. The slab was cut from the crystal at rev-vdW-DF2's lattice (a = 2.881 Å), and is 8.6 Å thick, with its lowest 57% of atoms held and Al outermost. In rev-vdW-DF2 its surface energy is 26% above that of the lowest face that was tried, (110), at chemical potentials midway between those of the film's equilibria with its two neighbouring solids. In rev-vdW-DF2's tests of this slab with Cl, CO and an adatom, a finer k-mesh than the energies' moved an energy of adsorption by up to 0.02 eV (1.4%), a wider cell (where the site was the same) by 0.007 eV (0.4%), and more held layers by 0.03 eV (1.9%), where the percentages are of those energies' mean size.", "method": "Plane-wave PAW DFT. rev-vdW-DF2 made the structures and vibrations, from starts that learned potentials proposed, and r²SCAN+rVV10, optB88-vdW and RPBE are single points on those structures. optB88-vdW is close kin to rev-vdW-DF2, so their agreement shows little, and RPBE has no dispersion, so it binds large fragments too weakly. A star marks what is adsorbed. Each fragment is alone in its cell on a clean face, where a film that grows is crowded and rough. Energies are electronic, with no zero-point energy unless they say so. The slab is Al48Ni36, with its lowest 48 atoms held, in a cell of 1.00 nm² by 27.5 Å, with a dipole correction. Its k-mesh is 2×2 shifted for structures and 3×3 shifted for energies, which are extrapolated from a Gaussian smearing of 0.2 eV. Each energy had a search for lower electronic states. rev-vdW-DF2's also tested for a magnet, and the other methods have spin only where it found one. Free molecules and solids were relaxed in rev-vdW-DF2 too, in cells and meshes of their own, and each method has one cutoff for them and the slab. Atoms count as bonded within 1.22 times the sum of their covalent radii plus 0.1 Å, and hollows of different stacking aren't told apart. Wavenumbers are with the slab held still, so by the reduced mass the stretch of a bond to one of its atoms is too low, by up to about half where that atom is much the lighter.", "search": "The learned potential PET-MAD relaxed 112 starts, which were made by docking it at random sites. It then tried 96 changes to the lowest. Another learned potential relaxed 144 more starts. DFT relaxed 2 of the proposed structures.", "known_errors": ["Against 9 binding energies of H, O and small molecules on Ru, Rh and Ir, derived from measurements, the mean absolute error was 0.33 eV (29% of the mean size) in rev-vdW-DF2, 0.49 (43%) in r²SCAN+rVV10, 0.33 (29%) in optB88-vdW and 0.29 (25%) in RPBE. In rev-vdW-DF2, all of them were too strong. RPBE's error is mostly that of NH₃ and two alkanes, which it binds too weakly or not at all. In rev-vdW-DF2, 7 differences between them of over 0.2 eV (0.61 on average) were 25% off, and 100% had the right sign. So rev-vdW-DF2 missed our pass mark (0.2 eV and 25%, with differences under 50% off and 85% right in sign). Trends between faces are barely tested. No measured case had a halogen, a precursor or a large ligand, or was on Mo or a compound.", "In all 26 whole reactions that were checked against tabulated enthalpies (of metal halides, carbonyls and RuO₄), all four methods put the way from the gaseous precursor to the film too far uphill, by a mean 1.6 to 1.9 eV a molecule (47% to 57% of the mean size). Their spread doesn't show this error, and how it's shared among the steps is unknown.", "A random 75 early fragments were searched again, about three times as hard and from another seed. In rev-vdW-DF2 that found a state over 0.1 eV lower (3% of a mean formation energy) in 6 of them, by at most 0.8 eV. The larger ones among them had had about 50 to 65 starts on PET-MAD, where later ones have 112."], "first_starts_that_became_something_else_on_PET-MAD": {"Al(Me-amd)I* + I*": 68, "Al(Me-amd)* + 2 I*": 2}, "adsorption_energy_eV": {"reaction": "Al(Me-amd)I2(g) → Al(Me-amd)I2*", "rev-vdW-DF2": -3.68, "r²SCAN+rVV10": -3.81, "optB88-vdW": -3.82, "RPBE": -1.42, "range": "2.40 eV, 75% of their mean size (0.14 eV without RPBE)", "signs": "agree"}, "formation_energy_eV": {"reaction": "Al(solid) + 4 CH4(g) + 2 NH3(g) + 2 HI(g) → Al(Me-amd)I2* + 7.5 H2(g)", "rev-vdW-DF2": -2.49, "r²SCAN+rVV10": -2.19, "optB88-vdW": -2.95, "RPBE": 0.8, "range": "3.75 eV, 178% of their mean size (0.76 eV without RPBE)", "signs": "differ, but only by RPBE's"}, "desorption": {"about": "Whole, by detailed balance with an ideal gas, assuming that every collision sticks with no barrier, on 15 sites a nm². It may react sooner. The adsorbate's atoms vibrate harmonically on a rigid slab, with imaginary modes and those under 50 cm⁻¹ raised to that, which understates the entropy of what is loosely bound.", "°C": [200, 300, 400], "rev-vdW-DF2_zero_point_change_on_adsorbing_eV": -0.01, "free_energy_of_adsorption_at_10_Pa_eV": {"rev-vdW-DF2": [-2.0, -1.65, -1.3], "r²SCAN+rVV10": [-2.13, -1.78, -1.43], "optB88-vdW": [-2.13, -1.78, -1.43], "RPBE": [0.26, 0.62, 0.96]}, "log10_rate_constant_per_s": {"rev-vdW-DF2": [-17.7, -10.9, -6.2], "r²SCAN+rVV10": [-19.1, -12.0, -7.1], "optB88-vdW": [-19.1, -12.1, -7.2], "RPBE": [6.4, 9.0, 10.8], "range": [25.5, 21.1, 18.0], "range_without_RPBE": [1.4, 1.2, 1.0]}}, "in_rev-vdW-DF2": {"bonded": "Al to 3 Al; N to 1 Al (×2); C to 1 Al; I to 1 Al (×2)", "bonds_to_the_slab_Å": {"Al1–Al(s)": [2.44, 3.04, 3.04], "N6–Al(s)": [2.04], "C7–Al(s)": [2.07], "N12–Al(s)": [2.03], "I17–Al(s)": [2.71], "I18–Al(s)": [2.7]}, "own_bonds_Å": {"Al1–N6": 1.96, "C2–N6": 1.48, "Al1–C7": 2.52, "N6–C7": 1.55, "C7–C8": 1.52, "Al1–N12": 1.97, "C7–N12": 1.55, "N12–C13": 1.48}, "bader_charge_e": -2.87, "bader_charges_e": {"Al1": 0.93, "C2": 0.3, "N6": -1.47, "C7": -0.09, "C8": 0.02, "N12": -1.47, "C13": 0.3, "I17": -0.7, "I18": -0.71}, "work_function_eV": {"clean": 4.22, "with_it": 3.77}, "largest_move_of_a_slab_atom_Å": 0.25, "wavenumbers_cm-1": "18 22 27 37 95 100 105 113 120 158 199 204 240 251 257 306 315 348 349 369 388 420 520 528 629 685 734 992 1027 1043 1056 1072 1100 1103 1130 1167 1349 1393 1399 1417 1420 1438 1440 1454 1456 2893 2895 2904 2967 2969 2984 2998 3000 3005", "poses_and_their_eV_above_it_on_the_structures_mesh": [["Al to 3 Al; N to 1 Al (×2); C to 1 Al; I to 1 Al (×2)", 0.0], ["Al to 3 Al; N to 1 Al; C to 1 Al; N to 2 Al; I to 1 Al", 0.58]], "structure_Å": "Al1 0.00 0.00 2.07; C2 1.39 2.59 2.92; H3 1.50 2.24 3.96; H4 2.23 3.26 2.68; H5 0.46 3.18 2.86; N6 1.29 1.47 1.95; C7 2.47 0.48 1.91; C8 3.45 0.67 3.05; H9 4.26 -0.07 2.98; H10 3.93 1.66 2.98; H11 3.00 0.58 4.05; N12 1.75 -0.89 1.96; C13 2.25 -1.88 2.93; H14 3.28 -2.20 2.70; H15 1.60 -2.77 2.88; H16 2.23 -1.51 3.97; I17 -2.71 1.82 2.68; I18 -1.85 -2.76 2.65; Al(s) 0.88 2.10 0.05; Al(s) -0.80 -0.17 -0.23; Al(s) 1.62 -1.63 0.07; Al(s) 3.31 0.64 0.02; Al(s) -3.11 1.42 0.02; Al(s) -2.28 -2.54 0.00"}, "notes_on_the_results": {"doubts": ["It is 0.58 eV higher in rev-vdW-DF2 in the lowest pose found with no bond past the usual limit."]}, "run_times": ["a search for a fragment's poses with the learned potential PET-MAD (102 atoms): 749 s on 16 vCPUs (Intel Xeon).", "relaxations with a learned potential, and not DFT (102 atoms): 29 s on one shared H100.", "rev-vdW-DF2 relaxation of a slab, 3 runs (84 to 102 atoms): 53 to 271 s each on 16 vCPUs (AMD EPYC, Intel Xeon).", "rev-vdW-DF2 single point on a slab, with a search for lower electronic states, 3 runs (84 to 102 atoms): 37 to 517 s each on 16 vCPUs (AMD EPYC, Intel Xeon).", "r²SCAN+rVV10 single point on a slab, with a search for lower electronic states, 2 runs (84 to 102 atoms): 130 to 153 s each on 16 vCPUs (AMD EPYC).", "optB88-vdW single point on a slab, with a search for lower electronic states, 2 runs (84 to 102 atoms): 73 to 101 s each on 16 vCPUs (Intel Xeon).", "RPBE single point on a slab, with a search for lower electronic states, 2 runs (84 to 102 atoms): 44 to 106 s each on 16 vCPUs (Intel Xeon).", "rev-vdW-DF2 force constants of an adsorbate by finite differences in the DFT code, 3 runs (102 atoms): 596 to 1,074 s each on 16 vCPUs (AMD EPYC, Intel Xeon)."]}